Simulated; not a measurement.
{"formula": "K2BaMnV2O8", "space_group": "P-3m1", "property": "effective masses", "method": {"name": "r²SCAN+U without spin–orbit coupling or phonons, as the bare bands' conductivity masses, averaged over each edge's carriers at 300 K", "program": "The DFT code and BoltzTraP2 26.3.1"}, "notes": ["A carrier's mass is the harmonic mean over directions.", "The distance to the next band is the least at one k-point, among the states within 0.1 eV of the edge.", "A density-of-states mass is that of one band with both spins which would hold as many carriers.", "The moments are held in their order, which a real crystal may have lost at 300 K. Another order, even of nearly the same energy, can halve or double a heavy mass.", "Values are capped at 50 mₑ. A heavier mass is only rough, and the interpolation's noise can make it far too light.", "These masses can depend strongly on the U, and with the same U two codes differed by a quarter in one of our tests. Real carriers in such a crystal may hop as small polarons, which are left out.", "The remaining notes are on the crystal's structure and ground state.", "In our tests on oxides of divalent Mn or Ni, the gap in r²SCAN with a U was mostly too narrow, by up to 1.8 eV.", "r²SCAN+U can choose the wrong magnetic order, or give one to a crystal that really has none."], "caution": "Some of these results are doubtful; see the notes after them.", "values": {"electron_mass_mₑ": 3.8, "electron_masses_by_direction_mₑ": {"in the ab plane": 3.2, "along c": 5.8}, "electron_density_of_states_mass_mₑ": 3.3, "effective_density_of_conduction_states_at_300_K_per_cm3": 1.5e+20, "conduction_bottom_at": "Γ", "distance_to_the_next_conduction_band_of_its_spin_eV": 0.0, "distance_to_the_conduction_bottom_of_the_other_spin_eV": 0.12, "hole_mass_mₑ": 25, "hole_masses_by_direction_mₑ": {"in the ab plane": 18, "along c": "over 50"}, "hole_density_of_states_mass_mₑ": 17, "effective_density_of_valence_states_at_300_K_per_cm3": 1.8e+21, "valence_top_at": "A", "distance_to_the_next_valence_band_of_its_spin_eV": 0.0, "distance_to_the_valence_top_of_the_other_spin_eV": 1.07}, "structure": {"cell": {"a": 5.707, "c": 7.367}, "sites": [["K", "2d", "1/3", "2/3", 0.3442], ["Ba", "1a", 0, 0, 0], ["Mn", "1b", 0, 0, 0.5], ["V", "2d", "1/3", "2/3", 0.7695], ["O", "2d", "1/3", "2/3", 0.9968], ["O", "6i", 0.1697, 0.8303, 0.6877]], "relaxed_in": "r²SCAN+U (U = 1.7 eV on Mn and 1 eV on V)", "starting_structure": "a measured one from the Crystallography Open Database"}, "ground_state": {"method": "r²SCAN+U", "program": "dft", "energy_above_hull_meV_per_atom": 0, "magnetic_order": "ferromagnetic", "kind_of_order_is_decided_in_this_method": false}, "notes_on_the_results": {"notes": ["Two bands of one spin meet at the conduction bottom.", "Holes, whose edge lies at A: 18.4 mₑ in the ab plane and 81 along c, with a harmonic mean of 24.8. Their density-of-states mass, that of one band with both spins which would hold as many carriers as all their valleys do, is 17.2 mₑ. Two bands of one spin meet at the edge. The other spin's edge lies about 1.07 eV lower.", "The remaining notes are on the crystal's structure and ground state.", "The magnetic order is undecided, since the lowest states are too close to rank with confidence.", "The gap depends on the order: in r²SCAN+U and on the same k-points, another state, with opposed spins and no net moment, has a gap that is 0.05 eV wider."], "on_the_method": {"known_error": "We have no test on magnets or on bands as narrow as its electrons' and holes', whose masses depend strongly on the functional and the U, and whose real carriers often hop as small polarons."}}, "run_times": {"this_property": ["r²SCAN+U single point with band energies, 6 runs (14 atoms, 288 k-points, spin-polarised): from 8 s (bands at 1 k-point) to 39 s (bands at 320 k-points) on 16 vCPUs, summing to 2.3 min.", "BoltzTraP2, band interpolation and Boltzmann transport (14 atoms, 10 bands, 266 irreducible k-points): 7 s on 4 vCPUs (AMD EPYC).", "Together these used 37 vCPU-minutes."]}}